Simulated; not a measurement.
{"formula": "MnAlSi", "space_group": "I4mm", "property": "point defect", "of": {"defect": "As on Si's site"}, "method": {"name": "DD-RSH-CAM supercell at one k-point, with the atoms held where r²SCAN left them after a search in PBEsol, and corrected for its size", "program": "VASP 6.6.1, with our DFT code for the band gap and the permittivities, and pydefect 0.10.1 for the correction", "known_error": "Seventeen donors' levels were 0.19 eV from measured ones on average, but the six deeper than 0.1 eV were 0.4 off and the worst 1.7."}, "notes": ["Charges from +1 to −1 were calculated, in a supercell of 60 atoms whose images lie 9.5 Å apart. There, at one mean-value k-point, away from Γ, VASP relaxed ten defect structures with PBEsol, and then, with r²SCAN, the best at each charge that the defect held. A relaxation stops, often at its first step in the second functional, once it is predicted to gain under 4 meV more in the first or 8 meV in the second, and that gain is counted. One that runs out of steps may have up to 50 meV left. The size correction (after Kumagai and Oba) uses a static permittivity of 37 to 43 by axis.", "The remaining notes are on the crystal's structure and ground state.", "In an intermetallic compound, boride, carbide or silicide of a transition metal, the gap in r²SCAN can be too wide as well as too narrow."], "caution": "Some of these results are doubtful; see the notes after them.", "values": {"host_band_gap_eV": 2.4, "stable_charges": null, "transition_levels": null}, "structure": {"cell": {"a": 2.998, "c": 7.925}, "sites": [["Mn", "2a", 0, 0, 0], ["Al", "2a", 0, 0, 0.3272], ["Si", "2a", 0, 0, 0.6419]], "relaxed_in": "r²SCAN", "starting_structure": "a calculated one from the Alexandria database"}, "ground_state": {"method": "r²SCAN", "program": "our DFT code", "energy_above_hull_meV_per_atom": 30, "magnetic_order": "none"}, "notes_on_the_results": {"notes": ["VASP then ran DD-RSH-CAM on two of the defect's structures and on the perfect cell, with the atoms held. Those are the states that were stable in r²SCAN or might become so, and the hybrid hasn't tested any other charge. The valence-band top is the perfect cell's highest level, moved by r²SCAN's step from its k-point to the true top, and the gap of 2.4 eV is DD-RSH-CAM's by our DFT code. DD-RSH-CAM's share of exact exchange falls from 100% at short range to 5% at long range, which is the inverse of the crystal's electronic permittivity, and is half way between at 0.3 Å. Where a band edge is made of d levels whose shell isn't full, DD-RSH-CAM's gap can be far too wide: by 1 to 3 eV in the monoxides from MnO to NiO (Liu et al., 2020, J. Phys.: Condens. Matter 32, 015502). In our tests it is 0.7 eV too wide in TiO₂, whose shell is empty, and in LiCoO₂, whose cobalt has no moment, it is 6.5 eV where HSE06 gives 4.2.", "The defect seems to be neutral at every Fermi level, with no level found in the gap. No positive state was found to be stable in the gap. No negative state was found to be stable in the gap.", "Counting from the valence-band top, the study from r²SCAN's energies, in HSE06's gap of 2.0 eV, has (+1/0) at 1.50 eV. That puts (+1/0) 0.54 eV below HSE06's conduction-band bottom. Not all of that study's levels are settled.", "At a charge of 0, with one unpaired electron, it has 5 Mn at 2.43 to 2.82 Å and 5 Al at 2.53 to 2.62 Å, where Si had 5 Mn at 2.40 to 2.84 Å and 5 Al at 2.49 to 2.58 Å.", "At a charge of 0, DD-RSH-CAM leaves a force of 2.2 eV/Å, net of any in the perfect cell, on an atom, so that state might gain up to some tenths of an eV by relaxing.", "At a charge of 0 the host's own atoms have taken moments in the hybrid, which the runs without spin lack. That can make it far too stable, so these levels and energies can't be trusted. At a charge of −1 the extra electrons spread widely from each of the search's usual starting structures that settled in PBEsol, whose conduction band lies too low. So four distorted starting structures were relaxed again at a k-point where that band lies 0.06 eV higher. None gave a settled structure with those electrons localised in the gap. A DX centre isn't ruled out.", "In our runs such a defect very seldom keeps an odd electron at every Fermi level, so another stable charge and its level may well have been missed. Only the nearest neighbours are listed, so longer bonds may be left out.", "The remaining notes are on the crystal's structure and ground state.", "The crystal lies 30 meV per atom above another structure of this formula, one from our own calculations in space group P4/nmm."]}, "run_times": {"this_property": ["Our DFT code, r²SCAN DFPT permittivity and Born charges with their ground state (3 atoms, 800 k-points, further k-points of its own for the field's response): 9 s on 4 vCPUs (AMD EPYC).", "Our DFT code, RPA@r²SCAN dielectric matrix at one q-point with its ground state (3 atoms, 16 k-points, 320 empty bands, 150 eV screening cutoff): 3 s on 4 vCPUs (AMD EPYC).", "Our DFT code, DD-RSH-CAM single point (3 atoms, 512 k-points): 9.9 min on 16 vCPUs (AMD EPYC).", "Our DFT code, DD-RSH-CAM's screened stand-in single point with band energies (3 atoms, 512 k-points, bands at 5 k-points): 9.6 min on 16 vCPUs (AMD EPYC).", "Our DFT code, r²SCAN single point (3 atoms, 243 k-points): 5 s on 4 vCPUs (AMD EPYC).", "Our DFT code, HSE06 single point with band energies (3 atoms, 512 k-points, bands at 5 k-points): 7.5 min on 16 vCPUs (AMD EPYC).", "Our DFT code, r²SCAN single point with band energies (3 atoms, 512 k-points, bands at 4 k-points): 5 s on 4 vCPUs (AMD EPYC).", "Our DFT code, r²SCAN DFPT Γ-point phonons, permittivity and Born charges with their ground state (3 atoms, 800 k-points, further k-points of its own for the field's response): 6 s on 16 vCPUs (AMD EPYC).", "pydefect, finite-size charge corrections, 11 runs: 2 to 3 s each on 4 vCPUs (AMD EPYC), summing to 25 s.", "Its runs, timed or not, include those on the perfect crystal, and the semilocal search for the defect's structures."]}}